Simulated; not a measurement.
{"formula": "SrPt3As", "space_group": "P4mm", "property": "electric field gradients and quadrupole couplings", "method": {"name": "r²SCAN", "program": "dft", "known_error": "In our tests on 74 crystals, 83 quadrupole couplings of various elements lay typically 10% from the measured ones, and within 25% four times in five, though small ones can be far off."}, "notes": ["The gradients are for atoms at rest. Vzz is the tensor's principal value of largest size. A coupling is the size of eQVzz/h, for the isotope's tabulated quadrupole moment Q (Stone, IAEA, INDC(NDS)-0833, 2021). A site's number counts its element's sites in the structure's order.", "Spin–orbit coupling is left out, which can move the gradients at and beside Pt. In our tests it moved some heavy elements' by next to nothing, and Bi's in Bi₂Se₃ by over half."], "caution": "Some of these results are doubtful; see the notes after them.", "structure": {"cell": {"a": 4.166, "c": 5.575}, "sites": [["Sr", "1a", 0, 0, 0], ["Pt", "1b", 0.5, 0.5, 0.1529], ["Pt", "2c", 0.5, 0, 0.4884], ["As", "1b", 0.5, 0.5, 0.7289]], "relaxed_in": "r²SCAN", "starting_structure": "a calculated one, made by putting other elements into a structure from the Materials Project or the Crystallography Open Database and relaxing it with the learned potential PET-OMat"}, "values": {"sites": {"Sr": {"Vzz_1e21_V_per_m2": 1.59, "asymmetry": 0.0, "isotope": "87Sr", "quadrupole_coupling_size_MHz": 11.7, "highest_NQR_line_MHz": 1.95}, "Pt1": {"Vzz_1e21_V_per_m2": null}, "Pt2": {"Vzz_1e21_V_per_m2": null}, "As": {"Vzz_1e21_V_per_m2": -2.24, "asymmetry": 0.0, "Vzz_axis": "along c (towards a neighbouring Pt)", "isotope": "75As", "quadrupole_coupling_size_MHz": 16.9, "highest_NQR_line_MHz": 8.43}}}, "ground_state": {"method": "r²SCAN", "program": "dft", "energy_above_hull_meV_per_atom": 27, "magnetic_order": "none"}, "notes_on_the_results": {"notes": ["In 10²¹ V/m², Vzz comes out as −16.2 (asymmetry 0.00) at Pt1 and +1.58 (asymmetry 0.70) at Pt2. That isn't given as a value, since it's what is left of large parts that cancel, on which our codes have disagreed.", "By Löwdin's projections, As's p orbital along the axis of Vzz holds 1.17 electrons, and the two across it 1.17 each on average. These counts move charge from anions to cations, so they compare only between sites with like neighbours, and to about 0.03 electron. In our tests an imbalance of under 0.2 electron followed the gradient poorly.", "At Sr, a coarser mesh of k-points may change the gradient by up to a quarter, or by 0.04 × 10²¹ V/m² where it is small."]}, "run_times": {"this_property": ["r²SCAN single point with electric field gradients, 2 runs (5 atoms): 28 s (1,936 k-points) and 49 s (3,920 k-points) on 4 vCPUs (AMD EPYC).", "r²SCAN single point (5 atoms, 864 k-points): 21 s on 4 vCPUs (AMD EPYC).", "Together these used 6.5 vCPU-minutes."]}}